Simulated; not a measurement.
{"formula": "Rh2ZnGe", "space_group": "Fm-3m", "property": "surface energy and work function", "of": {"face": "(1 0 0)", "termination": "half a plane of ZnGe, with 2 Rh at 1.50 Å beneath it as cut"}, "method": {"name": "r²SCAN on a slab", "program": "dft", "known_error": "In our r²SCAN tests, work functions were 0.2 eV too low on average and up to 0.7 (37 faces of 16 crystals), and five elements' mean surface energies within 21% of measurement; compounds' are untested."}, "notes": ["The surface stress is rough: in our test on one face of a metal, it went from 0.8 to 1.9 N/m with the mesh and the thickness.", "The cut leaves half of one plane on each side, and a face that ends in a whole plane can have very different values.", "The cut breaks 22.3 Rh–Ge (2.60 Å), 22.3 Rh–Zn (2.60 Å) and 11.1 Rh–Rh (3.00 Å) bonds per nm², besides 22.3 Zn–Ge (3.00 Å) contacts, for the two new faces together.", "The slab is bare and stoichiometric. A learned potential (PET-OMat) chose its cut and starting positions, from which r²SCAN relaxed it. A reconstruction may have been missed, and no other thickness was tried."], "structure": {"cell": {"a": 5.995}, "sites": [["Rh", "8c", 0.25, 0.25, 0.25], ["Zn", "4a", 0, 0, 0], ["Ge", "4b", 0.5, 0.5, 0.5]], "relaxed_in": "r²SCAN", "starting_structure": "a calculated one from the Materials Project", "slab": {"atoms": 40, "thickness_A": 15.0, "surface_cell": {"a": 5.99, "b": 5.99, "gamma": 90.0}}}, "values": {"surface_energy_J_per_m2": 1.55, "work_function_eV": 4.3, "tensile_surface_stress_averaged_over_directions_N_per_m": 2.4, "outer_atoms_move_out_from_slab_middle_A": {"Zn": -0.07, "Ge": -0.27}}, "ground_state": {"method": "r²SCAN", "program": "dft", "energy_above_hull_meV_per_atom": 49, "magnetic_order": "none"}, "run_times": {"this_property": ["The learned potential PET-OMat, first guess at the structure, which DFT may not use (4 atoms): 10 s on 4 vCPUs (Intel Xeon).", "The learned potential PET-OMat, screening and relaxations of candidate slabs, 3 runs (at most 112 atoms): from 24 s (1 face) to 78 s (7 faces) on 16 vCPUs, summing to 2.3 min.", "r²SCAN relaxation in a fixed cell, 5 runs (cell with vacuum): from 11 s (16 atoms, 81 k-points, 5 steps) to 43 s (32 atoms, 45 k-points, 5 steps) on 16 vCPUs (AMD EPYC), summing to 2.4 min.", "r²SCAN single point, 5 runs: from 31 s (28 atoms, 130 k-points, cell with vacuum) to 4.2 min (40 atoms, 100 k-points, cell with vacuum) on 16 vCPUs, summing to 7.2 min.", "r²SCAN single point, 4 runs: from 18 s (4 atoms, 3,211 k-points) to 41 s (8 atoms, 2,200 k-points) on 4 vCPUs (AMD EPYC), summing to 2.0 min.", "Together these used 3.3 vCPU-hours.", "These runs were for 5 cuts of its faces together."]}}